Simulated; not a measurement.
{"material": "amorphous Al₅₄Hf₄₆ oxynitride with 44% N", "nominal_atomic_percent": {"Al": 22.33, "Hf": 19.02, "N": 25.8, "O": 32.84}, "how_its_cells_were_made": "The learned potential PET-MAD-S 1.6 cooled 6 melts of about 100 atoms (starting temperature 4100 to 4500 K) at 91 to 99 K/ps, with its pressure corrected to DFT's, to 45% of their starting temperature, and then to 300 K in a few ps. VASP, in r²SCAN+rVV10 without spin, then relaxed each glass's atoms and volume at 0 K. Springs kept the hot anions from pairing. So fast a quench leaves more disorder than a real glass has, and the composition may really crystallise or unmix.", "cell": "Number 5 of 6. One cell's values scatter about the glass's.", "atoms_in_the_cell": {"Al": 22, "Hf": 19, "N": 26, "O": 32}, "structure": {"method": "A learned potential's quench, last relaxed in r²SCAN+rVV10 by our DFT code.", "cubic_cell_side_angstrom": 10.493, "positions_angstrom": {"Al": [[7.79, 1.22, 3.69], [3.68, 8.4, 2.3], [5.61, 1.56, 5.52], [4.04, 5.33, 1.54], [5.77, 1.19, 8.71], [2.8, 6.05, 3.78], [1.03, 4.46, 5.8], [7.07, 6.11, 6.91], [1.75, 7.94, 9.83], [5.88, 4.02, 8.0], [1.12, 5.66, 9.09], [6.19, 8.98, 10.47], [5.84, 0.04, 2.37], [6.0, 4.02, 3.91], [4.25, 9.39, 5.21], [4.39, 6.78, 9.13], [8.88, 6.39, 3.81], [4.08, 4.49, 5.8], [0.81, 6.21, 1.95], [2.3, 7.09, 6.74], [0.64, 0.73, 1.83], [9.99, 6.45, 6.29]], "Hf": [[3.16, 2.81, 8.98], [7.65, 8.91, 5.44], [9.27, 3.78, 8.35], [0.39, 0.82, 9.47], [8.98, 8.9, 1.86], [3.34, 10.32, 10.48], [2.92, 1.53, 4.46], [1.33, 9.0, 4.3], [8.3, 1.17, 0.44], [8.51, 3.92, 5.26], [5.36, 2.81, 0.91], [7.17, 6.15, 9.98], [8.57, 0.84, 7.2], [1.46, 3.29, 1.19], [2.6, 0.03, 7.38], [10.38, 1.55, 4.81], [9.07, 8.62, 8.98], [6.03, 6.82, 3.97], [8.75, 3.8, 1.99]], "N": [[4.29, 6.75, 2.87], [1.96, 1.22, 0.44], [9.61, 2.6, 6.42], [4.09, 0.61, 5.93], [9.71, 9.9, 0.13], [5.63, 2.92, 9.39], [8.67, 0.26, 5.13], [0.25, 5.15, 7.46], [1.95, 9.64, 9.11], [2.66, 6.67, 8.54], [7.7, 7.96, 0.23], [7.68, 10.49, 2.17], [8.95, 1.87, 8.99], [5.73, 8.37, 5.21], [7.22, 2.56, 1.52], [5.68, 5.29, 5.33], [3.22, 9.62, 3.64], [10.12, 5.25, 4.81], [0.1, 9.89, 2.98], [7.58, 4.31, 7.26], [9.16, 2.59, 3.62], [3.99, 0.88, 8.8], [8.28, 6.91, 5.71], [7.61, 5.05, 3.34], [2.62, 5.57, 5.55], [10.08, 2.08, 0.99]], "O": [[1.52, 1.85, 2.97], [6.5, 1.38, 7.1], [4.97, 8.4, 9.38], [6.86, 2.67, 4.72], [10.1, 10.16, 7.9], [1.23, 3.87, 9.64], [0.08, 4.61, 1.79], [0.72, 7.71, 5.99], [3.44, 3.71, 0.42], [5.03, 5.94, 0.16], [4.4, 3.0, 4.74], [8.01, 6.84, 8.34], [8.5, 4.71, 10.24], [1.67, 2.88, 5.33], [5.99, 0.55, 4.04], [7.78, 9.36, 7.42], [3.06, 8.64, 6.33], [1.41, 6.38, 0.31], [4.65, 1.08, 1.52], [1.46, 0.26, 5.46], [5.21, 9.11, 1.51], [2.71, 8.53, 0.84], [5.7, 5.87, 8.21], [1.66, 1.76, 8.01], [2.44, 4.93, 2.42], [5.09, 4.17, 2.4], [0.13, 7.43, 9.04], [1.65, 7.25, 3.23], [7.78, 7.94, 3.45], [4.15, 3.75, 7.41], [6.63, 0.14, 9.87], [9.76, 7.0, 2.35]]}}, "density": {"method": "The volume that VASP's r²SCAN+rVV10 gave after the learned potential's quench.", "known_error": "It was 4% from the measured density (root mean square) in 45 oxide glasses and dense films.", "g_per_cm3": 6.99}, "thermal_conductivity": {"method": "Calculated by the harmonic theory of Allen and Feldman, in r²SCAN+rVV10 without spin, by our plane-wave PAW DFT code. That relaxed the cell's atoms again at its volume, to 0.003 eV/Å, and found its force constants by perturbation theory, at 500 eV and Γ. They were interpolated to 4×4×4 wavevectors, with the long-ranged forces of the Born charges. A mode's diffusivity sums its couplings to the others by the heat flux, and we gave that sum's delta function a Gaussian's standard deviation of 1.4 meV, which is four spacings of the lower half of the modes. The modes have Bose–Einstein statistics, and the structure is frozen at every temperature. Anharmonicity, the long free paths of sound waves, any electrons' heat and a film's interfaces are left out.", "known_error": "It usually reads low, and it failed its check on films. For about 55 bulk oxide glasses at room temperature, it gave a median 0.8 of the measured value, and 0.65 to 1.1 for eight in ten. About a quarter of those were measured as diffusivities, which we multiplied by our own heat capacities. For 19 oxide and nitride films the median was 0.8 too, but that range was 0.5 to 1.6, and it predicted the changes between one laboratory's films no better than assuming none. In–Zn and In–Ga–Zn oxides read 0.45 to 0.75, and no oxide of Hf or Zr could be checked. Other temperatures are nearly unchecked, and the cold values can be much lower still, as Si₃N₄'s was at 100 K.", "at_300_k_w_per_m_k": 0.864, "along_x_y_and_z_at_300_k_w_per_m_k": [0.828, 0.86, 0.904], "by_temperature_w_per_m_k": {"100 K": 0.356, "150 K": 0.529, "200 K": 0.67, "250 K": 0.781, "300 K": 0.864, "400 K": 0.973, "500 K": 1.04, "600 K": 1.08}}, "dielectric_response": {"method": "Perturbation theory in r²SCAN+rVV10 by our DFT code, on a shifted 2×2×2 mesh, with the ions' part from the harmonic modes at Γ. One soft mode can dominate that part in a cell.", "known_error": "These weren't themselves checked against measurements. In 356 oxide cells both constants were a median 2% above those of a method in VASP, whose static constant erred by about 25% against measured oxides. That one was 1.6 to 1.8 times too high for five of nine films with much La or Zr, and only 0.4 to 0.6 of the four highest measured constants, those of Nb₂O₅, SrTa₂O₆, LaLuO₃ and a bismuth borate.", "electronic_dielectric_constant": 4.77, "static_dielectric_constant": 18.0, "mean_born_charges_e": {"Al": 2.9, "Hf": 4.58, "N": -2.88, "O": -2.38}}, "run_times": ["r²SCAN+rVV10 relaxation, perturbation theory with a field and Allen–Feldman sums in our DFT code (99 atoms): 549 s on 16 vCPUs (AMD EPYC)."]}